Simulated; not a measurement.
{"formula": "Sr5NbN5", "space_group": "Pbcm", "property": "Bader charges", "method": {"name": "r²SCAN, with Bader's analysis of the density", "program": "our DFT code", "known_error": "In our tests on over 100 crystals, our DFT code's and VASP's mean charges of an element differed by 0.01 e in the median, and by about 0.3 e at most, in perchlorates, where our DFT code's match a calculation with all the electrons."}, "notes": ["Sites are numbered by element in the order of the structure's list, and are given only where an element's atoms differ by 0.05 e or more.", "A Bader charge is not an oxidation state: in a salt it's usually smaller, and in an alloy it also counts how the atoms share the space.", "Our own script averages the atoms' charges, and gives any maximum of the density on a bond between two like atoms of a non-metal or metalloid to those atoms.", "The remaining notes are on the crystal's structure and ground state.", "The gap in r²SCAN is typically 20 to 30% too narrow, by our tests."], "values": {"mean_charges_e": {"Sr": 1.42, "Nb": 2.15, "N": -1.85}, "charges_of_unlike_sites_e": {"Sr1": 1.38, "Sr2": 1.45, "Sr3": 1.41, "Sr4": 1.44, "N1": -1.83, "N2": -2.02, "N3": -1.77, "N4": -1.82}, "mean_basin_volumes_Å3": {"Sr": 19.1, "Nb": 12.8, "N": 20.5}}, "structure": {"cell": {"a": 6.456, "b": 17.898, "c": 7.289}, "sites": [["Sr", "4c", 0.0412, 0.25, 0], ["Sr", "4d", 0.1855, 0.0805, 0.25], ["Sr", "4d", 0.495, 0.735, 0.25], ["Sr", "8e", 0.2913, 0.5753, 0.0065], ["Nb", "4d", 0.2783, 0.4069, 0.25], ["N", "4d", -0.0034, 0.4482, 0.25], ["N", "4d", 0.1423, 0.6761, 0.25], ["N", "4d", 0.4746, 0.489, 0.25], ["N", "8e", 0.352, 0.1539, 0.5317]], "relaxed_in": "r²SCAN", "starting_structure": "a measured one from the Crystallography Open Database"}, "ground_state": {"method": "r²SCAN", "program": "our DFT code", "energy_above_hull_meV_per_atom": 0, "magnetic_order": "none"}, "run_times": {"this_property": ["Our DFT code, r²SCAN single point with Bader charges (44 atoms, 60 k-points): 28 s on 16 vCPUs (AMD EPYC)."]}}